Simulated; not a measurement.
{"series": "Guests making the same hops into vacancies of amorphous Ta₃₉Al₁₄N₄₇, in which only the guest changes", "guest": "Hf", "host": "amorphous Ta₃₉Al₁₄N₄₇", "what": "One Hf atom on a site of Ta, hopping into a vacancy of that site's element beside it. A real glass needn't diffuse by vacancies, which can close up, above all when it's warm.", "method": "Plane-wave PAW DFT in our DFT code, in neutral cells at the host's own lattice, with a Gaussian smearing of 0.1 eV and no vibrational terms. r²SCAN relaxed the atoms to about 0.025 eV/Å, and ran climbing-image elastic bands to 0.06, at the one k-point (¼, ¼, ¼) and without the program's default test that a top has only one unstable direction. Its energies are single points with a search for lower electronic states, on a shifted 2×2×2 mesh, with a smooth cutoff centred on 510 eV, and are extrapolated to no smearing. PBEsol and RPBE have the same structures, scaled to the host's volume in that functional, with no relaxation or search of their own, so a very low barrier can come out negative. They start from r²SCAN's state, or for a foreign guest from V to Ni afresh, with a moment on it.", "search": "The learned potential PET-MAD-S 1.6 tried 24 random vacancies, each with up to three of its nearest like atoms. 22 stayed open at both ends of a hop with a barrier, and each took its easiest such hop. r²SCAN ran 12 of them for the host's own atom, and these are among those that it confirmed. So they aren't a fair sample of all its sites, and probably favour that atom over a guest. A guest starts from that atom's band. The potential also relaxed three bowed paths for it, and r²SCAN ran the lowest that went another way, if that was about as low. Other neighbours' hops, and the vacancy's way back round the guest, weren't tried.", "definitions": "The substitution energy is that of exchanging a host atom for the guest, with both elements as reservoirs. It and the binding count from any lower state to which the host relaxed once its atom was put back (host_settled_by_eV). A vacancy's formation energy is against its own element too. The binding is positive where the guest makes the vacancy cheaper to form. The barrier is the path's top over its start. The activation over the host's own atom is the guest's barrier, less that atom's on the same hop and less the binding. An element's reference is its crystal, relaxed in each functional: hexagonal close-packed Hf; body-centred cubic Ta. A rate is (kT/h) exp(−barrier/kT), with that prefactor assumed, for a guest that is already at the start. It ignores the hop back, and so is no rate of diffusion. Neighbours lie within 0.45 Å of the sum of the two covalent radii. Charges and volumes are Bader's, and are null where the program warned of unstable basins at or beside the guest, and for Be, whose charges proved erratic. Moments are Hirshfeld's, and in a host that is otherwise no magnet a small one on the cell alone may be an artefact. atoms_near lists those within 3.6 Å of the guest, by their x, y and z from it in Å. band is at the one k-point, and gives each image's distance of the guest from its start in Å, and its energy in eV. Of the other bands, an unfinished one was usually stopped as too high, so its top is no saddle, and one to no well ends under 0.05 eV below its top. band's_warnings are the program's own codes. estimated_change_at_a_relaxed_volume_eV comes from the pressures and the bulk modulus, and isn't included in any value.", "lab_check": "This sort of host hasn't been checked. In metallic glasses, changes between guests in the main method's mean activation over the host's own atom missed those in measured activation energies of diffusion by 105% of their size.", "known_errors": "Sites differ, and one guest's barriers in one host scatter by a median 60% of their mean. A missed path leaves a barrier too high. Twice as many bowed paths from another seed moved 48 barriers by a mean of 0.000 eV (0.0% of their mean size). Going from the one k-point to the mesh moved 1309 barriers of voids and vacancies by a mean of 0.05 eV (5% of their mean size), and a 3×3×3 mesh then moved 16 voids' barriers by a mean of 0.02 eV (1% of their mean size). VASP's r²SCAN, on the same structures, differed from 23 barriers by a mean of 0.005 eV (0.5% of their mean size). The test of a top's order left 13 voids' barriers unchanged, 12 of them in metallic glasses. Three more, in trial cells of nitrides, gave no comparison, as the repeat found a lower start. No larger cell was tried.", "the_host": {"cells": "3 periodic cells with no surface, chosen from four or five for a low energy and no strong Bragg peak, though so small a cell can be partly ordered or demixed. Learned potentials quenched them from the melt (NEP89, under 1 GPa, at about 500 and 600 K/ps; PET-MAD-S 1.6 at about 200 K/ps), with springs to keep hot anions from pairing. The learned PET-MAD-S 1.6 annealed each briefly and kept whichever of 430 or more local disturbances, swaps of unlike atoms among them, lowered it, and r²SCAN relaxed it to about zero stress. Such a glass can still settle further, and a deposited film can be more porous, less pure or crystalline.", "atoms_in_a_cell": {"Al": 16, "N": 52, "Ta": 44}, "in_r²SCAN_without_spin": {"density_g_cm3": 11.05, "one_cell's_rough_bulk_modulus_GPa": 220, "states_at_the_Fermi_level_per_eV_and_atom": 0.23}}, "over_the_hops": {"on_Ta_sites": {"substitution_energy_eV": {"count": 4, "mean": {"r²SCAN": -0.97, "PBEsol": -0.88, "RPBE": -0.87}, "r²SCAN's_range": [-1.44, -0.71], "r²SCAN's_standard_error": 0.17, "methods'_agreement_beyond_0.05_eV": {"on_each_member's_sign": {"agree": 4, "disagree": 0}, "on_each_pair's_order": {"agree": 5, "disagree": 0, "too_close_to_tell": 1}}}, "binding_to_the_vacancy_eV": {"count": 4, "mean": {"r²SCAN": 0.15, "PBEsol": 0.14, "RPBE": 0.12}, "r²SCAN's_range": [-0.03, 0.4], "r²SCAN's_standard_error": 0.09, "methods'_agreement_beyond_0.05_eV": {"on_each_member's_sign": {"agree": 3, "disagree": 0, "too_close_to_tell": 1}, "on_each_pair's_order": {"agree": 5, "disagree": 0, "too_close_to_tell": 1}}}, "barrier_eV": {"count": 4, "mean": {"r²SCAN": 1.1, "PBEsol": 1.13, "RPBE": 1.05}, "r²SCAN's_range": [0.1, 2.04], "r²SCAN's_standard_error": 0.41, "methods'_agreement_beyond_0.05_eV": {"on_each_member's_sign": {"agree": 4, "disagree": 0}, "on_each_pair's_order": {"agree": 6, "disagree": 0}}}, "activation_over_the_host's_own_atom_eV": {"count": 4, "mean": {"r²SCAN": -0.52, "PBEsol": -0.53, "RPBE": -0.51}, "r²SCAN's_range": [-1.08, -0.09], "r²SCAN's_standard_error": 0.23, "methods'_agreement_beyond_0.05_eV": {"on_each_member's_sign": {"agree": 4, "disagree": 0}, "on_each_pair's_order": {"agree": 5, "disagree": 1}}}}}, "hops": [{"hop": 1, "cell": 1, "between_sites_of": "Ta", "barrier_eV": {"r²SCAN": 1.33, "PBEsol": 1.34, "RPBE": 1.31}, "end_over_start_eV": {"r²SCAN": -1.22, "PBEsol": -1.02, "RPBE": -1.05}, "substitution_energy_eV": {"r²SCAN": -0.71, "PBEsol": -0.65, "RPBE": -0.64}, "binding_to_the_vacancy_eV": {"r²SCAN": 0.09, "PBEsol": 0.08, "RPBE": 0.07}, "activation_over_the_host's_own_atom_eV": {"r²SCAN": -0.72, "PBEsol": -0.71, "RPBE": -0.7}, "barrier_of_the_host's_own_atom_eV": {"r²SCAN": 1.95, "PBEsol": 1.96, "RPBE": 1.94}, "vacancy's_formation_energy_with_no_guest_eV": {"r²SCAN": 3.14, "PBEsol": 3.39, "RPBE": 2.72}, "log10_of_the_hop's_rate_per_s": {"100 °C": {"r²SCAN": -5.1, "PBEsol": -5.2, "RPBE": -4.8, "spread": 0.4}, "400 °C": {"r²SCAN": 3.2, "PBEsol": 3.1, "RPBE": 3.3, "spread": 0.2}}, "in_r²SCAN": {"with_no_vacancy": {"distance_from_the_site_Å": 0.0, "neighbours": {"Al": {"count": 1, "shortest_Å": 3.15, "mean_Å": 3.15}, "N": {"count": 4, "shortest_Å": 2.18, "mean_Å": 2.31}, "Ta": {"count": 11, "shortest_Å": 2.97, "mean_Å": 3.14}}, "charge_e": 1.56, "volume_Å³": 13.7, "moment_μB": 0.0}, "at_the_start": {"neighbours": {"Al": {"count": 1, "shortest_Å": 3.17, "mean_Å": 3.17}, "N": {"count": 4, "shortest_Å": 2.18, "mean_Å": 2.3}, "Ta": {"count": 10, "shortest_Å": 2.94, "mean_Å": 3.18}}, "charge_e": 1.69, "volume_Å³": 14.1, "moment_μB": 0.0, "atoms_near": "N 1.67 -1.23 0.68; N 0.90 -0.35 -1.96; N -1.96 0.32 0.91; N -1.78 -1.00 -1.67; Ta -2.55 -1.45 0.13; Ta -1.61 2.26 1.24; Ta 0.78 3.01 -0.15; Ta -0.35 -2.62 1.68; Ta 2.56 -1.33 -1.24; Ta -1.29 -0.13 2.86; Al 0.87 1.29 -2.76; Ta 3.02 0.45 0.95; Ta -0.27 -1.92 -2.58; Ta 0.93 2.05 2.43; Ta 1.68 -0.93 2.94"}, "at_the_top": {"neighbours": {"Al": {"count": 1, "shortest_Å": 2.79, "mean_Å": 2.79}, "N": {"count": 4, "shortest_Å": 2.13, "mean_Å": 2.3}, "Ta": {"count": 9, "shortest_Å": 2.92, "mean_Å": 3.36}}, "charge_e": 1.85, "volume_Å³": 14.3, "moment_μB": 0.0, "atoms_near": "N -1.51 -0.08 1.50; N 1.41 -0.79 -1.43; N -1.33 -1.41 -1.08; N -0.32 1.36 -2.32; Al 1.45 0.88 -2.22; Ta 1.22 2.61 0.46; Ta -1.15 1.87 1.92; Ta -2.08 -1.92 0.77; Ta 0.23 -2.37 -1.97; N 2.25 -1.82 1.38; Ta -0.79 -0.61 3.39; Ta 2.99 -1.81 -0.55"}, "moving_most_across_the_top": "the guest", "at_the_end": {"neighbours": {"Al": {"count": 3, "shortest_Å": 2.87, "mean_Å": 3.04}, "N": {"count": 4, "shortest_Å": 2.08, "mean_Å": 2.19}, "Ta": {"count": 10, "shortest_Å": 2.9, "mean_Å": 3.4}}, "charge_e": 2.0, "volume_Å³": 12.6, "moment_μB": 0.0}, "jump_Å": 2.78, "neighbours_left_behind": 8, "other_atoms_that_moved_over_1_Å": [], "band": [[0.0, 0.0], [0.3, 0.42], [0.9, 1.29], [1.4, 0.86], [1.8, 0.31], [2.2, -0.32], [2.6, -1.07], [2.8, -1.3]], "moved_with_spin": false, "rise_in_the_cell's_pressure_from_start_to_top_GPa": 0.02, "estimated_change_at_a_relaxed_volume_eV": {"barrier": 0.0}}}, {"hop": 2, "cell": 1, "between_sites_of": "Ta", "barrier_eV": {"r²SCAN": 0.1, "PBEsol": 0.1, "RPBE": 0.16}, "end_over_start_eV": {"r²SCAN": -2.14, "PBEsol": -2.28, "RPBE": -1.94}, "substitution_energy_eV": {"r²SCAN": -0.98, "PBEsol": -0.89, "RPBE": -0.88}, "binding_to_the_vacancy_eV": {"r²SCAN": 0.4, "PBEsol": 0.38, "RPBE": 0.36}, "activation_over_the_host's_own_atom_eV": {"r²SCAN": -1.08, "PBEsol": -0.95, "RPBE": -0.93}, "barrier_of_the_host's_own_atom_eV": {"r²SCAN": 0.77, "PBEsol": 0.67, "RPBE": 0.74}, "vacancy's_formation_energy_with_no_guest_eV": {"r²SCAN": 3.38, "PBEsol": 4.07, "RPBE": 2.87}, "log10_of_the_hop's_rate_per_s": {"100 °C": {"r²SCAN": 11.6, "PBEsol": 11.6, "RPBE": 10.7, "spread": 0.9}, "400 °C": {"r²SCAN": 12.4, "PBEsol": 12.4, "RPBE": 11.9, "spread": 0.5}}, "in_r²SCAN": {"with_no_vacancy": {"distance_from_the_site_Å": 0.0, "neighbours": {"Al": {"count": 2, "shortest_Å": 2.93, "mean_Å": 2.94}, "N": {"count": 5, "shortest_Å": 2.11, "mean_Å": 2.24}, "Ta": {"count": 7, "shortest_Å": 2.91, "mean_Å": 3.1}}, "charge_e": 1.82, "volume_Å³": 12.4, "moment_μB": 0.0}, "at_the_start": {"neighbours": {"Al": {"count": 2, "shortest_Å": 2.84, "mean_Å": 2.91}, "N": {"count": 5, "shortest_Å": 2.16, "mean_Å": 2.19}, "Ta": {"count": 6, "shortest_Å": 2.98, "mean_Å": 3.2}}, "charge_e": 2.17, "volume_Å³": 12.1, "moment_μB": 0.0, "atoms_near": "N 0.44 -0.89 -1.92; N -1.58 0.78 -1.25; N 1.03 -0.58 1.84; N 1.76 1.31 -0.01; N -1.81 -0.22 1.33; Al -0.42 0.57 -2.75; Al 2.92 0.02 -0.56; Ta -2.88 -0.65 -0.37; Ta -0.70 -2.59 -1.60; Ta 0.51 -2.66 1.56; Ta 1.83 1.43 2.10; Ta -0.69 -0.37 3.05; N -1.12 2.65 1.59; N 0.48 2.10 -2.81"}, "at_the_top": {"neighbours": {"Al": {"count": 2, "shortest_Å": 2.82, "mean_Å": 2.96}, "N": {"count": 6, "shortest_Å": 2.11, "mean_Å": 2.27}, "Ta": {"count": 7, "shortest_Å": 3.0, "mean_Å": 3.39}}, "charge_e": 2.34, "volume_Å³": 11.5, "moment_μB": 0.0, "atoms_near": "N -1.54 0.41 -1.38; N 1.94 0.97 -0.05; N 1.08 -0.94 1.69; N -1.71 -0.66 1.25; N 0.59 -1.23 -1.80; N -0.84 2.08 1.39; Al -0.30 0.13 -2.81; Ta -2.78 -1.02 -0.46; Ta 1.96 1.07 2.04; Al 3.00 -0.40 -0.60; Ta -0.59 -0.75 2.99; N 0.59 1.68 -2.86; Ta -0.56 -2.93 -1.68; Ta 0.55 -3.06 1.54"}, "moving_most_across_the_top": "the guest", "at_the_end": {"neighbours": {"Al": {"count": 1, "shortest_Å": 2.88, "mean_Å": 2.88}, "N": {"count": 6, "shortest_Å": 2.1, "mean_Å": 2.19}, "Ta": {"count": 5, "shortest_Å": 3.03, "mean_Å": 3.19}}, "charge_e": 2.44, "volume_Å³": 10.7, "moment_μB": 0.0}, "jump_Å": 2.35, "neighbours_left_behind": 9, "other_atoms_that_moved_over_1_Å": [], "band": [[0.0, 0.0], [0.4, 0.07], [0.8, 0.0], [1.0, -0.01], [1.2, -0.01], [1.6, -0.3], [1.9, -0.85], [2.2, -1.45], [2.4, -1.92], [2.4, -2.12], [2.4, -2.2]], "moved_with_spin": false, "rise_in_the_cell's_pressure_from_start_to_top_GPa": -0.41, "estimated_change_at_a_relaxed_volume_eV": {"barrier": 0.01}}}, {"hop": 3, "cell": 2, "between_sites_of": "Ta", "barrier_eV": {"r²SCAN": 0.93, "PBEsol": 1.12, "RPBE": 0.86}, "end_over_start_eV": {"r²SCAN": -1.4, "PBEsol": -1.2, "RPBE": -1.21}, "substitution_energy_eV": {"r²SCAN": -1.44, "PBEsol": -1.29, "RPBE": -1.29}, "binding_to_the_vacancy_eV": {"r²SCAN": -0.03, "PBEsol": -0.08, "RPBE": -0.03}, "activation_over_the_host's_own_atom_eV": {"r²SCAN": -0.09, "PBEsol": -0.21, "RPBE": -0.24}, "barrier_of_the_host's_own_atom_eV": {"r²SCAN": 1.05, "PBEsol": 1.41, "RPBE": 1.13}, "vacancy's_formation_energy_with_no_guest_eV": {"r²SCAN": 2.57, "PBEsol": 2.83, "RPBE": 1.99}, "log10_of_the_hop's_rate_per_s": {"100 °C": {"r²SCAN": 0.3, "PBEsol": -2.2, "RPBE": 1.3, "spread": 3.5}, "400 °C": {"r²SCAN": 6.1, "PBEsol": 4.8, "RPBE": 6.7, "spread": 1.9}}, "in_r²SCAN": {"with_no_vacancy": {"distance_from_the_site_Å": 0.0, "neighbours": {"N": {"count": 6, "shortest_Å": 2.19, "mean_Å": 2.25}, "Ta": {"count": 8, "shortest_Å": 2.97, "mean_Å": 3.22}}, "charge_e": 2.16, "volume_Å³": 12.1, "moment_μB": 0.0}, "at_the_start": {"neighbours": {"N": {"count": 6, "shortest_Å": 2.03, "mean_Å": 2.23}, "Ta": {"count": 8, "shortest_Å": 3.03, "mean_Å": 3.33}}, "charge_e": 2.33, "volume_Å³": 11.6, "moment_μB": 0.0, "atoms_near": "N 0.77 -1.52 1.11; N -0.80 0.80 1.81; N 1.92 0.60 -0.88; N -2.17 0.36 -0.54; N 0.02 -0.72 -2.22; N -0.02 2.29 -0.70; Ta 0.80 1.47 -2.53; Ta -0.04 2.66 1.51; Ta -2.04 -0.61 -2.24; Ta 2.06 -1.18 -2.07; Ta -2.13 2.46 -0.91; Ta 2.60 -2.06 0.64; Al 0.08 -3.20 1.54; N 1.65 2.13 2.36"}, "at_the_top": {"neighbours": {"N": {"count": 6, "shortest_Å": 1.98, "mean_Å": 2.34}, "Ta": {"count": 7, "shortest_Å": 2.94, "mean_Å": 3.26}}, "charge_e": 2.27, "volume_Å³": 12.0, "moment_μB": 0.0, "atoms_near": "N 0.17 -1.73 0.94; N -1.58 0.61 1.29; N -0.61 -0.60 -2.08; N 1.53 0.82 -1.51; N -0.72 2.24 -1.10; N 0.88 1.89 1.88; Ta -0.84 2.58 1.13; Ta 1.38 -1.30 -2.29; Ta 1.95 -2.29 0.21; N 2.84 -0.43 1.22; Ta 0.02 1.31 -2.89; Ta 3.18 0.57 -0.48"}, "moving_most_across_the_top": "the guest", "at_the_end": {"neighbours": {"Al": {"count": 1, "shortest_Å": 3.14, "mean_Å": 3.14}, "N": {"count": 6, "shortest_Å": 2.02, "mean_Å": 2.21}, "Ta": {"count": 6, "shortest_Å": 3.05, "mean_Å": 3.25}}, "charge_e": 2.36, "volume_Å³": 11.1, "moment_μB": 0.0}, "jump_Å": 2.84, "neighbours_left_behind": 9, "other_atoms_that_moved_over_1_Å": [], "band": [[0.0, 0.0], [0.3, 0.5], [0.8, 0.97], [1.3, 0.81], [1.6, 0.65], [1.6, 0.49], [1.8, 0.65], [2.3, 0.52], [2.7, -0.89], [2.8, -1.32], [2.8, -1.37]], "moved_with_spin": false, "rise_in_the_cell's_pressure_from_start_to_top_GPa": 1.01, "estimated_change_at_a_relaxed_volume_eV": {"barrier": -0.03}}}, {"hop": 4, "cell": 3, "between_sites_of": "Ta", "barrier_eV": {"r²SCAN": 2.04, "PBEsol": 1.96, "RPBE": 1.86}, "end_over_start_eV": {"r²SCAN": 0.59, "PBEsol": 1.2, "RPBE": 0.61}, "substitution_energy_eV": {"r²SCAN": -0.73, "PBEsol": -0.68, "RPBE": -0.66}, "binding_to_the_vacancy_eV": {"r²SCAN": 0.14, "PBEsol": 0.18, "RPBE": 0.07}, "activation_over_the_host's_own_atom_eV": {"r²SCAN": -0.18, "PBEsol": -0.24, "RPBE": -0.18}, "barrier_of_the_host's_own_atom_eV": {"r²SCAN": 2.09, "PBEsol": 2.01, "RPBE": 1.96}, "vacancy's_formation_energy_with_no_guest_eV": {"r²SCAN": 1.34, "PBEsol": 1.52, "RPBE": 1.1}, "log10_of_the_hop's_rate_per_s": {"100 °C": {"r²SCAN": -14.7, "PBEsol": -13.5, "RPBE": -12.2, "spread": 2.5}, "400 °C": {"r²SCAN": -2.2, "PBEsol": -1.5, "RPBE": -0.8, "spread": 1.4}}, "in_r²SCAN": {"with_no_vacancy": {"distance_from_the_site_Å": 0.0, "neighbours": {"Al": {"count": 1, "shortest_Å": 3.26, "mean_Å": 3.26}, "N": {"count": 4, "shortest_Å": 2.13, "mean_Å": 2.16}, "Ta": {"count": 9, "shortest_Å": 2.89, "mean_Å": 3.1}}, "charge_e": null, "moment_μB": 0.0}, "at_the_start": {"neighbours": {"Al": {"count": 1, "shortest_Å": 3.29, "mean_Å": 3.29}, "N": {"count": 4, "shortest_Å": 2.17, "mean_Å": 2.2}, "Ta": {"count": 8, "shortest_Å": 2.94, "mean_Å": 3.14}}, "charge_e": 1.74, "volume_Å³": 13.7, "moment_μB": 0.0, "atoms_near": "N -1.57 -1.27 0.80; N 0.98 0.77 -1.78; N -0.42 1.82 1.15; N 0.25 -1.79 -1.40; Ta -2.35 1.70 0.52; Ta 2.15 -0.66 2.00; Ta 2.84 0.84 -0.87; Ta -0.65 -3.01 0.00; Ta 2.33 -1.95 -0.55; Ta 1.36 1.73 2.17; Ta -0.03 -0.71 -3.09; Al -0.89 -1.79 2.61"}, "at_the_top": {"neighbours": {"N": {"count": 2, "shortest_Å": 2.07, "mean_Å": 2.1}, "Ta": {"count": 8, "shortest_Å": 2.89, "mean_Å": 3.12}}, "charge_e": 1.49, "volume_Å³": 16.3, "moment_μB": 0.0, "atoms_near": "N -0.64 0.93 1.73; N 1.20 -0.95 -1.46; Ta -2.60 0.56 1.13; Ta 2.88 -0.21 -0.39; Ta -2.01 0.44 -2.09; Ta 1.12 0.69 2.79; Ta 1.17 0.65 -2.80; N 2.54 1.41 1.12; N -0.24 -3.03 -0.99; Ta -0.29 -1.87 -2.62; Ta 1.75 -2.78 -0.37; N -1.87 -2.35 1.44; Ta 1.86 -1.71 2.43; Al -2.15 2.82 -0.32; Al -0.09 2.89 -2.13"}, "moving_most_across_the_top": "the guest", "at_the_end": {"neighbours": {"Al": {"count": 2, "shortest_Å": 2.8, "mean_Å": 2.84}, "N": {"count": 3, "shortest_Å": 2.1, "mean_Å": 2.25}, "Ta": {"count": 10, "shortest_Å": 2.96, "mean_Å": 3.25}}, "charge_e": 1.59, "volume_Å³": 13.8, "moment_μB": 0.0}, "jump_Å": 2.32, "neighbours_left_behind": 6, "other_atoms_that_moved_over_1_Å": [], "band": [[0.0, 0.0], [0.1, 0.28], [1.2, 2.08], [2.1, 1.29], [2.3, 1.25], [2.2, 0.91], [2.2, 0.7], [2.2, 0.63], [2.3, 0.82], [2.4, 0.72], [2.3, 0.66]], "band's_warnings": ["neb_end_point"], "moved_with_spin": false, "rise_in_the_cell's_pressure_from_start_to_top_GPa": 0.59, "estimated_change_at_a_relaxed_volume_eV": {"barrier": 0.01}}}], "run_times": ["r²SCAN relaxations and elastic bands in our DFT code, for a hop into a vacancy, 4 runs (111 atoms): 35 to 70 s each on one H200.", "searches for lower electronic states, and single points in r²SCAN, PBEsol and RPBE, in our DFT code, 7 runs (111 to 112 atoms): 40 to 117 s each on one H200.", "a search for paths on the learned potential PET-MAD-S 1.6, 4 runs (111 atoms): 743 to 781 s each on 4 vCPUs (AMD EPYC).", "r²SCAN relaxations and elastic bands in our DFT code, for a hop into a vacancy, 4 runs (111 atoms): 27 to 84 s each on one H100.", "searches for lower electronic states, and single points in r²SCAN, PBEsol and RPBE, in our DFT code, 8 runs (111 to 112 atoms): 39 to 136 s each on one H100.", "r²SCAN relaxations in our DFT code, of a guest on the host's site, 4 runs (112 atoms): 182 to 232 s each on 8 vCPUs (AMD EPYC 9755, Intel Xeon 6975P-C).", "r²SCAN relaxation of an element's crystal in our DFT code, 2 runs (1 to 2 atoms): 11 to 15 s each on 8 vCPUs (AMD EPYC).", "PBEsol relaxation of an element's crystal in our DFT code, 2 runs (1 to 2 atoms): 8 to 10 s each on 8 vCPUs (AMD EPYC).", "RPBE relaxation of an element's crystal in our DFT code, 2 runs (1 to 2 atoms): 9 to 11 s each on 8 vCPUs (AMD EPYC)."]}